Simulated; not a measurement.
{"formula": "Y3Ni2Si3", "space_group": "Cmcm", "property": "Bader charges", "method": {"name": "r²SCAN, with Bader's analysis of the density", "program": "our DFT code", "known_error": "In our tests on over 100 crystals, our DFT code's and VASP's mean charges of an element differed by 0.01 e in the median, and by about 0.3 e at most, in perchlorates, where our DFT code's match a calculation with all the electrons."}, "notes": ["Sites are numbered by element in the order of the structure's list, and are given only where an element's atoms differ by 0.05 e or more.", "A Bader charge is not an oxidation state: in a salt it's usually smaller, and in an alloy it also counts how the atoms share the space.", "Our own script averages the atoms' charges, and gives any maximum of the density on a bond between two like atoms of a non-metal or metalloid to those atoms.", "Electrons between the atoms, as in an electride, count as an atom's unless the density has a maximum there."], "values": {"mean_charges_e": {"Y": 1.63, "Ni": -0.82, "Si": -1.08}, "charges_of_unlike_sites_e": {"Si1": -1.63, "Si2": -0.81}, "mean_basin_volumes_Å3": {"Y": 15.3, "Ni": 16.9, "Si": 22.0}}, "structure": {"cell": {"a": 4.139, "b": 10.145, "c": 13.885}, "sites": [["Y", "4c", 0, 0.1282, 0.25], ["Y", "8f", 0, 0.4096, 0.109], ["Ni", "8f", 0, 0.2987, 0.596], ["Si", "4c", 0, 0.8261, 0.25], ["Si", "8f", 0, 0.1207, 0.0381]], "relaxed_in": "r²SCAN", "starting_structure": "a calculated one from the Open Quantum Materials Database"}, "ground_state": {"method": "r²SCAN", "program": "our DFT code", "energy_above_hull_meV_per_atom": 11, "magnetic_order": "none"}, "run_times": {"this_property": ["Our DFT code, r²SCAN single point with Bader charges (16 atoms, 324 k-points): 21 s on 16 vCPUs (AMD EPYC)."]}}